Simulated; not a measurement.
{"fragment": "Al(N(CH3)3)", "formula": "AlC3H9N", "face": "W(110)", "about": "Part of a network of reactions for the thermal atomic layer deposition of W on itself. The slab was cut from the crystal at rev-vdW-DF2's lattice (a = 3.172 Å), and is 6.7 Å thick, with its lowest 50% of atoms held. In rev-vdW-DF2's tests of this slab with Cl, CO and an adatom, a finer k-mesh than the energies' moved an energy of adsorption by up to 0.04 eV (2.1%), a wider cell (where the site was the same) by 0.010 eV (0.5%), and more held layers by 0.02 eV (0.8%), where the percentages are of those energies' mean size.", "method": "Plane-wave PAW DFT. rev-vdW-DF2 made the structures and vibrations, from starts that learned potentials proposed, and r²SCAN+rVV10, optB88-vdW and RPBE are single points on those structures. optB88-vdW is close kin to rev-vdW-DF2, so their agreement shows little, and RPBE has no dispersion, so it binds large fragments too weakly. A star marks what is adsorbed. Each fragment is alone in its cell on a clean face, where a film that grows is crowded and rough. Energies are electronic, with no zero-point energy unless they say so. The slab is W64, with its lowest 32 atoms held, in a cell of 1.14 nm² by 25 Å, with a dipole correction. Its k-mesh is 3×3 for structures and 3×3 for energies, which are extrapolated from a Gaussian smearing of 0.2 eV. Each energy had a search for lower electronic states. rev-vdW-DF2's also tested for a magnet, and the other methods have spin only where it found one. Free molecules and solids were relaxed in rev-vdW-DF2 too, in cells and meshes of their own, and each method has one cutoff for them and the slab. Atoms count as bonded within 1.22 times the sum of their covalent radii plus 0.1 Å, and hollows of different stacking aren't told apart. Wavenumbers are with the slab held still, so by the reduced mass the stretch of a bond to one of its atoms is too low, by up to about half where that atom is much the lighter.", "search": "The learned potential PET-MAD relaxed 112 starts, which were made by docking it at random sites. It then tried 96 changes to the lowest. Another learned potential relaxed 144 more starts. DFT relaxed 3 of the proposed structures.", "known_errors": ["Against 9 binding energies of H, O and small molecules on Ru, Rh and Ir, derived from measurements, the mean absolute error was 0.33 eV (29% of the mean size) in rev-vdW-DF2, 0.49 (43%) in r²SCAN+rVV10, 0.33 (29%) in optB88-vdW and 0.29 (25%) in RPBE. In rev-vdW-DF2, all of them were too strong. RPBE's error is mostly that of NH₃ and two alkanes, which it binds too weakly or not at all. In rev-vdW-DF2, 7 differences between them of over 0.2 eV (0.61 on average) were 25% off, and 100% had the right sign. So rev-vdW-DF2 missed our pass mark (0.2 eV and 25%, with differences under 50% off and 85% right in sign). Trends between faces are barely tested. No measured case had a halogen, a precursor or a large ligand, or was on Mo or a compound.", "In all 26 whole reactions that were checked against tabulated enthalpies (of metal halides, carbonyls and RuO₄), all four methods put the way from the gaseous precursor to the film too far uphill, by a mean 1.6 to 1.9 eV a molecule (47% to 57% of the mean size). Their spread doesn't show this error, and how it's shared among the steps is unknown.", "A random 75 early fragments were searched again, about three times as hard and from another seed. In rev-vdW-DF2 that found a state over 0.1 eV lower (3% of a mean formation energy) in 6 of them, by at most 0.8 eV. The larger ones among them had had about 50 to 65 starts on PET-MAD, where later ones have 112."], "formation_energy_eV": {"reaction": "Al(solid) + 3 CH4(g) + NH3(g) → Al(N(CH3)3)* + 3 H2(g)", "rev-vdW-DF2": 0.48, "r²SCAN+rVV10": 0.5, "optB88-vdW": 0.38, "RPBE": 1.74, "range": "1.36 eV, 175% of their mean size (0.12 eV without RPBE)", "signs": "agree"}, "in_rev-vdW-DF2": {"bonded": "Al to 4 W", "bonds_to_the_slab_Å": {"Al1–W(s)": [2.55, 2.55, 2.88, 2.89]}, "own_bonds_Å": {"Al1–N6": 2.03, "C2–N6": 1.49, "N6–C7": 1.49, "N6–C11": 1.49}, "bader_charge_e": 1.07, "bader_charges_e": {"Al1": 1.12, "C2": 0.28, "N6": -1.16, "C7": 0.28, "C11": 0.27}, "work_function_eV": {"clean": 5.02, "with_it": 3.15}, "d_band_centre_of_the_bonded_atoms_when_clean_eV": 0.0, "largest_move_of_a_slab_atom_Å": 0.09, "wavenumbers_cm-1": "33 41 55 109 138 161 222 235 264 281 284 397 407 408 526 792 978 979 1038 1081 1082 1218 1227 1228 1392 1394 1423 1430 1430 1433 1451 1452 1461 2924 2924 2929 3010 3011 3012 3036 3037 3039", "structure_Å": "Al1 0.00 0.00 1.91; C2 0.02 1.35 4.45; H3 0.06 1.35 5.55; H4 0.89 1.90 4.05; H5 -0.89 1.85 4.10; N6 0.04 -0.04 3.94; C7 -1.14 -0.79 4.43; H8 -1.13 -1.81 4.01; H9 -2.06 -0.29 4.08; H10 -1.13 -0.83 5.53; C11 1.29 -0.73 4.36; H12 1.31 -1.75 3.95; H13 1.34 -0.77 5.46; H14 2.16 -0.18 3.97; W(s) 1.82 -1.29 0.07; W(s) 0.97 1.36 -0.01; W(s) -0.96 -1.37 -0.01; W(s) -1.81 1.28 0.07"}, "run_times": ["a search for a fragment's poses with the learned potential PET-MAD (78 atoms): 480 s on 16 vCPUs (Intel Xeon).", "relaxations with a learned potential, and not DFT (78 atoms): 17 s on one shared H100.", "rev-vdW-DF2 relaxation of a slab, 4 runs (64 to 78 atoms): 78 to 1,702 s each on 16 vCPUs (Intel Xeon).", "rev-vdW-DF2 single point on a slab, with a search for lower electronic states, 3 runs (64 to 78 atoms): 122 to 359 s each on 16 vCPUs (AMD EPYC, Intel Xeon).", "r²SCAN+rVV10 single point on a slab, with a search for lower electronic states, 2 runs (64 to 78 atoms): 151 to 316 s each on 16 vCPUs (AMD EPYC, Intel Xeon).", "optB88-vdW single point on a slab, with a search for lower electronic states, 2 runs (64 to 78 atoms): 45 to 101 s each on 16 vCPUs (AMD EPYC, Intel Xeon).", "RPBE single point on a slab, with a search for lower electronic states, 2 runs (64 to 78 atoms): 29 to 205 s each on 16 vCPUs (AMD EPYC, Intel Xeon).", "rev-vdW-DF2 force constants of an adsorbate by finite differences in the DFT code, 3 runs (78 atoms): 905 to 1,453 s each on 16 vCPUs (AMD EPYC, Intel Xeon)."]}